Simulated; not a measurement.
{"formula": "RbCuScS3", "space_group": "Cmcm", "property": "plasma frequency and Fermi velocity", "method": {"name": "r²SCAN", "program": "The DFT code and BoltzTraP2 26.3.1", "known_error": "In our tests on 28 metals, its plasma frequencies missed the measured ones by 13% in the median and were mostly too high, most of all in the magnets Fe and FeSn, at 1.7 and 2.6 times the measured."}, "notes": ["BoltzTraP2 interpolated the bands from 1190 irreducible k-points. The sums over the Fermi surface are at 300 K, without spin–orbit coupling. The plasma frequency is Drude's, unscreened. All electrons are taken to have one mean free path λ, which isn't calculated. Correlations that make electrons heavier are left out.", "These are the figures of the magnetic order that is given, and can change much with that order.", "The remaining notes are on the crystal's structure and ground state.", "r²SCAN can give a metal moments that are too large, or that the real one lacks, and can choose the wrong order."], "caution": "Some of these results are doubtful; see the notes after them.", "values": {"plasma_frequency_eV": 1.79, "rms_fermi_velocity_1e5_m_per_s": 2.41, "resistivity_times_mean_free_path_1e-16_ohm_m2": 39.7, "lowest_plasma_frequency_eV": 0.13, "highest_plasma_frequency_eV": 2.46, "resistivity_times_mean_free_path_along_best_axis_1e-16_ohm_m2": 19.5, "resistivity_times_mean_free_path_along_worst_axis_1e-16_ohm_m2": null}, "structure": {"cell": {"a": 3.78, "b": 14.508, "c": 10.047}, "sites": [["Rb", "4c", 0, 0.2595, 0.25], ["Cu", "4c", 0, 0.5411, 0.25], ["Sc", "4a", 0, 0, 0], ["S", "4c", 0, 0.9524, 0.25], ["S", "8f", 0, 0.3835, 0.5528]], "relaxed_in": "r²SCAN", "starting_structure": "a calculated one from the Alexandria database"}, "ground_state": {"method": "r²SCAN", "program": "dft", "energy_above_hull_meV_per_atom": 29, "magnetic_order": "antiferromagnetic"}, "notes_on_the_results": {"notes": ["The plasma frequency is 2.46 eV along a, 1.87 along c and 0.13 along b, with a root mean square of 1.79. On their own k-mesh, these sums have 0.48 states per eV and atom at the Fermi level.", "The resistivity times λ is 19.5 × 10⁻¹⁶ Ω m² along a, 41.5 along c and 6600 along b, with a harmonic mean of 39.7. A product of over 999 isn't given as a value, since it is only rough, and the k-mesh's noise can make it far too low.", "A plasma frequency under 0.2 eV may be mostly the k-mesh's noise."]}, "run_times": {"this_property": ["r²SCAN single point with band energies, 13 runs (24 atoms, 216 k-points, spin-polarised): from 66 s to 2.8 min (both of those: bands at 320 k-points) on 16 vCPUs, summing to 26 min.", "BoltzTraP2, band interpolation and Boltzmann transport, 5 runs (24 atoms, 24 bands): from 3 s (36 irreducible k-points) to 11 s (1,190 irreducible k-points) on 4 vCPUs (Intel Xeon), summing to 25 s.", "Together these used 6.9 vCPU-hours."]}}